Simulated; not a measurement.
{"film": "amorphous SiBCN with 8% H", "gas": "CH₃OH", "bond": "Si–N", "reaction": "Si–N + CH₃OH → Si–OCH₃ + H–N", "method": "Plane-wave PAW DFT in VASP 6.6.1, at Γ, in fixed periodic cells with one molecule and no spin. The learned potential PET-MAD, with D3(BJ), proposed paths from each bond's roomiest sides, chose the bonds that DFT repeats, and chose the optimiser's steps. r²SCAN+rVV10 converged every minimum and saddle on its own forces at 400 eV, and relaxed down both sides of each saddle. Vibrations, and the energies that an outcome or a doubt quotes, are also at those settings. The other energies are single points at those structures, at 600 eV and with harder PAW datasets for most non-metals, in r²SCAN+rVV10, r²SCAN, rev-vdW-DF2 and PBE0-D3(BJ), of which the last three may prefer other structures. The top and the products were also tried as a triplet and with opposed spins, in r²SCAN+rVV10.", "cells": "The film is modelled by 5 periodic cells, with no surface, which were chosen from 12 for a low energy and a wide gap. Each was built from chosen groups, with no dangling bond, by Wooten, Winer and Weaire's bond switching on our own rough springs, at a chosen 2.3 g/cm³, so its chemistry is assumed, and a deposited film has more defects. The learned potential PET-MAD-S 1.6 then relaxed each, with or without a brief anneal, and kept whichever of 20 or more local disturbances lowered it, and r²SCAN+rVV10 relaxed it to zero stress. Relaxing them broke a few bonds in four of the five, so their gaps and their easiest reactions may be those of defects. This record uses 3 of them, with their atoms relaxed again in VASP.", "atoms_in_a_cell": {"Si": 28, "B": 24, "N": 54, "C": 8, "H": 10}, "check_against_measurements": "These reactions missed our check against the literature, which is thin, and covers only H₂O and H₂ at Si–O, Ge–O, Si–Si and Si–N. With zero-point energies, r²SCAN+rVV10's lowest energies of reaction were 0.5 to 1.6 eV under four measured enthalpies, in silica, a sodium silicate and amorphous silicon, with one sign right. That mean error of 1.1 eV, or 530% of their size, misses both our first mark of 35% and the looser 0.3 eV that replaced it. Looking afterwards, we found each measured value between our lowest and typical ones, so these quickly made cells' most strained bonds are probably weaker than those that such measurements see. Only two of three measured orders were right, as H₂ came out harder to free from silicon than from its nitride. Two barriers met their mark of 25% on average, which says little: H₂'s release from silicon was 36% too high, and SiO₂'s typical barrier for H₂O matched a value that a model only extrapolates from the growth of cracks.", "known_errors": "In 14 such reactions of small molecules, all four functionals put the top too low against CCSD(T), by 0.16 to 0.23 eV on average (12 to 18%). So their agreement doesn't bound the error, and a rate may be 10³ to 10⁴ times too high at 25 °C, though tunnelling would raise the true one. Their energies of reaction were 0.03 to 0.05 eV off (4 to 8%). At 26 bonds in films, none of them a sulphide or selenide, our second DFT code agreed in r²SCAN+rVV10 to about 0.01 eV (1 to 2%). So did a 2×2×2 mesh, but for In₂O₃ and silicon's Si–Si, where it was 0.05 to 0.08 eV higher (3 to 13%). The search can miss the molecule's lowest pose near a bond, which leaves a barrier too low. The rest is by the learned potential. In a cell twice as wide, tops moved by 0.05 eV on average (3%) and products by 0.08 eV (13%), mostly down. The choice of random bonds leaves a typical value unsure by about 0.2 eV (11% of a top, and 27% of an energy of reaction), and a lowest value depends on these cells' few most strained bonds. In eight cases of silicon's compounds with no metal, a search with twice the effort moved no lowest or median top or energy of reaction by over 0.07 eV (7% of their mean size).", "definitions": "The molecule H–Y splits across one of the film's bonds M–X, to give M–Y and X–H. Here M is Si, X is N, and Y is the molecule's O. Energies over the free gas include the strain of making room in a cell of fixed volume, which a surface would spare, and which can outweigh the bonds' own energies in a dense film or for a large molecule. The molecule reacts alone, inside the film. A second molecule, a surface, a charge or a radical can lower the barrier greatly. Other reactions, as where H goes to an atom that isn't bonded to M, weren't searched, and may be easier or end lower. These products too may lie lower once they have moved further apart. The top is the path's highest saddle, and the barrier counts from the lowest minimum found before it, which is usually the intact molecule near the bond or bound to M. Its way through the film to that minimum isn't included, and may be the slower step. The potential also proposed other forms of the molecule and of the products near the path's two ends, and the ways between those and the path weren't followed. The energy of reaction is that of the products' lowest form found. Where the film relaxed lower once the gas was taken away, energies count from that. Rates are for one bond, by harmonic transition-state theory, with no tunnelling or back reaction. Only the molecule, M, X and X's own H vibrate, none more softly than 60 cm⁻¹. A prefactor goes with the barrier as given, and so holds the zero-point term. The rate at 1 bar is the rate once there times the chance that a molecule is there, in equilibrium with an ideal gas, and free energies have each gas at 1 bar. The film needn't last at these temperatures.", "search": "The cells have 284 such bonds. The potential searched 24 at random, and 24 more whose tops or products were their cell's lowest in a quicker look at the rest. At the random ones it found a saddle at 8, products that didn't last at 7, other bonds reacting too or instead at 4, no path at 4 and the molecule falling apart once it was put there at 1. Those counts aren't DFT's. At each bond with a barrier the potential then tried eight more poses of the intact molecule, and any in which the film had moved far or settled was passed over. DFT relaxed the lowest if it looked likely to add at least 0.08 eV and a tenth to the barrier, beyond any lasting change of the film at the path's start. ", "summary_eV": {"the lowest top over the free gas": {"r²SCAN+rVV10": -0.65, "r²SCAN": -0.23, "rev-vdW-DF2": -0.49, "PBE0-D3(BJ)": -0.62}, "the barrier at the bond with the lowest top": {"r²SCAN+rVV10": 0.43, "r²SCAN": 0.42, "rev-vdW-DF2": 0.45, "PBE0-D3(BJ)": 0.43}, "the lowest energy of reaction": {"r²SCAN+rVV10": -2.26, "r²SCAN": -1.87, "rev-vdW-DF2": -1.91, "PBE0-D3(BJ)": -2.27}, "a typical top over the free gas": {"r²SCAN+rVV10": 2.67, "r²SCAN": 3.14, "rev-vdW-DF2": 2.66, "PBE0-D3(BJ)": 2.6, "note": "It's over 3 bonds. The potential found a path of this reaction's own at only 9 of 24 random bonds. M and X stay bonded at 2 of them."}, "a typical barrier": {"r²SCAN+rVV10": 2.93, "r²SCAN": 2.95, "rev-vdW-DF2": 2.86, "PBE0-D3(BJ)": 2.89, "note": "It's over 3 bonds. The potential found a path of this reaction's own at only 9 of 24 random bonds. M and X stay bonded at 2 of them."}, "a typical energy of reaction": {"r²SCAN+rVV10": 1.62, "r²SCAN": 2.07, "rev-vdW-DF2": 1.72, "PBE0-D3(BJ)": 1.52, "note": "It's over 3 bonds. The potential found a path of this reaction's own at only 9 of 24 random bonds. M and X stay bonded at 2 of them."}}, "methods_agree_on": {"the sign of the lowest energy of reaction": true, "the sign of a typical energy of reaction": true, "the order of the bonds' tops": true, "the order of their energies of reaction": true}, "bonds": [{"cell": 1, "atoms_M_and_X": [2, 80], "chosen_for": "being typical", "outcome": "The path has one saddle. The barrier counts from another minimum of the molecule's, which lies 0.79 eV under the path's start. That minimum was found close by in another search, which may not be among these runs. The molecule rests on another atom than M, and the barrier includes its move from there, where it may split more easily. The products' lowest form is 0.20 eV under the path's own end. M and X stay bonded in the products.", "over_the_free_gas_and_the_bare_film_eV": {"before the top": {"r²SCAN+rVV10": -1.14, "r²SCAN": -0.68, "rev-vdW-DF2": -1.08, "PBE0-D3(BJ)": -1.15}, "top": {"r²SCAN+rVV10": 2.82, "r²SCAN": 3.3, "rev-vdW-DF2": 2.78, "PBE0-D3(BJ)": 2.72}, "products": {"r²SCAN+rVV10": 1.7, "r²SCAN": 2.16, "rev-vdW-DF2": 1.73, "PBE0-D3(BJ)": 1.54}}, "barrier_eV": {"r²SCAN+rVV10": 3.97, "r²SCAN": 3.98, "rev-vdW-DF2": 3.86, "PBE0-D3(BJ)": 3.88}, "r²SCAN+rVV10": {"zero-point_energies_to_add_eV": {"before the top": 0.05, "top": -0.01, "products": 0.12}, "top's_imaginary_wavenumber_with_the_rest_of_the_film_held_per_cm": 1325, "bare_film": {"M's_neighbours_Å": "N 1.68, N 1.74, N 1.77, N 1.79", "X's_neighbours_Å": "Si 1.69, Si 1.77, Si 1.79", "angles_at_X_from_M_degrees": [114, 132], "distances_Å": {"M–X": 1.79}, "Bader_charges": {"M": 3.1, "X": -2.32}, "gap_at_Γ_eV": {"r²SCAN+rVV10": 2.67, "PBE0-D3(BJ)": 4.09}}, "before the top": {"distances_Å": {"M–X": 1.79, "M–Y": 6.41, "Y–H": 1.07, "X–H": 6.88}, "Bader_charges": {"M": 3.09, "X": -2.33, "Y": -1.33, "H": 0.61}, "Y's_neighbours_Å": "H 1.07, C 1.45, B 1.50", "other_bonds_changed": {"made": {"B–O(Y)": 1}}, "gap_at_Γ_eV": {"r²SCAN+rVV10": 2.62, "PBE0-D3(BJ)": 4.04}}, "top": {"distances_Å": {"M–X": 1.85, "M–Y": 2.44, "Y–H": 1.26, "X–H": 1.4}, "Bader_charges": {"M": 3.06, "X": -2.18, "Y": -1.31, "H": 0.54}, "other_bonds_changed": {"made": {"Si–O(Y)": 1, "Si–N": 1}}, "gap_at_Γ_eV": {"r²SCAN+rVV10": 2.66, "PBE0-D3(BJ)": 4.09}}, "products": {"distances_Å": {"M–X": 2.02, "M–Y": 1.89, "Y–H": 3.79, "X–H": 1.03}, "Bader_charges": {"M": 3.08, "X": -2.01, "Y": -1.44, "H": 0.45}, "Y's_neighbours_Å": "C 1.44, Si 1.80, Si 1.89", "other_bonds_changed": {"made": {"Si–O(Y)": 1, "Si–N": 1}}, "gap_at_Γ_eV": {"r²SCAN+rVV10": 2.74, "PBE0-D3(BJ)": 4.18}}, "atoms_about_M_at_the_top_Å": "Si(M) 0.00 0.00 0.00; N 0.30 1.56 0.56; N 0.62 -0.04 -1.61; N 0.87 -0.51 1.42; N(X) -1.49 -1.03 0.37; H(H) -0.47 -1.97 0.17; H 0.16 -1.03 1.93; H 0.97 -0.90 -2.01; O(Y) 0.72 -2.33 -0.06; B 0.18 2.59 -0.37; Si 0.91 1.25 2.22; B 0.14 0.93 -2.54; C -0.53 2.21 -1.80; Si 2.13 -1.76 1.06; N -1.55 -1.45 -2.27; Si -2.57 -1.56 -0.89; Si -2.46 -1.08 1.96; C 1.07 -3.05 -1.25; H 0.26 -2.93 -1.96; N -3.02 0.63 2.00; H 1.97 -2.61 -1.69; N -1.10 -1.97 2.99; N -2.86 -3.23 -0.67; H 1.23 -4.10 -1.03; N 2.98 -3.27 0.57; B -1.73 -4.03 -1.11; N -0.99 -4.73 -0.11", "rates": {"25 °C": {"log10_prefactor_per_s": 13.3, "log10_rate_once_there_per_s": -53.7, "log10_rate_at_1_bar_per_s": -53.7, "its_range_over_the_methods": [-54.0, -51.9], "free_energy_of_reaction_eV": 2.39}, "400 °C": {"log10_prefactor_per_s": 12.8, "log10_rate_once_there_per_s": -16.9, "log10_rate_at_1_bar_per_s": -18.2, "its_range_over_the_methods": [-21.7, -17.4], "free_energy_of_reaction_eV": 3.16}, "900 °C": {"log10_prefactor_per_s": 12.7, "log10_rate_once_there_per_s": -4.3, "log10_rate_at_1_bar_per_s": -9.0, "its_range_over_the_methods": [-11.0, -8.5], "free_energy_of_reaction_eV": 4.14}}}}, {"cell": 1, "atoms_M_and_X": [14, 107], "chosen_for": "a low top", "outcome": "The path has one saddle. The barrier counts from another minimum of the molecule's, which lies 0.39 eV under the path's start. That minimum was found close by in another search, which may not be among these runs.", "over_the_free_gas_and_the_bare_film_eV": {"before the top": {"r²SCAN+rVV10": -0.74, "r²SCAN": -0.27, "rev-vdW-DF2": -0.72, "PBE0-D3(BJ)": -0.76}, "top": {"r²SCAN+rVV10": -0.19, "r²SCAN": 0.27, "rev-vdW-DF2": -0.12, "PBE0-D3(BJ)": -0.22}, "products": {"r²SCAN+rVV10": -1.69, "r²SCAN": -1.25, "rev-vdW-DF2": -1.5, "PBE0-D3(BJ)": -1.77}}, "barrier_eV": {"r²SCAN+rVV10": 0.55, "r²SCAN": 0.55, "rev-vdW-DF2": 0.61, "PBE0-D3(BJ)": 0.54}, "r²SCAN+rVV10": {"zero-point_energies_to_add_eV": {"before the top": 0.1, "top": 0.07, "products": 0.14}, "top's_imaginary_wavenumber_with_the_rest_of_the_film_held_per_cm": 42, "bare_film": {"M's_neighbours_Å": "N 1.77, N 1.78, C 1.82, N 1.83", "X's_neighbours_Å": "H 1.02, B 1.51, Si 1.77", "angles_at_X_from_M_degrees": [108, 146], "distances_Å": {"M–X": 1.77}, "Bader_charges": {"M": 2.99, "X": -1.93}, "gap_at_Γ_eV": {"r²SCAN+rVV10": 2.67, "PBE0-D3(BJ)": 4.09}}, "before the top": {"distances_Å": {"M–X": 1.77, "M–Y": 4.32, "Y–H": 0.99, "X–H": 4.13}, "Bader_charges": {"M": 3.0, "X": -1.93, "Y": -1.24, "H": 0.65}, "Y's_neighbours_Å": "H 0.99, C 1.45", "other_bonds_changed": {"made": {"B–O(Y)": 1}}, "gap_at_Γ_eV": {"r²SCAN+rVV10": 2.98, "PBE0-D3(BJ)": 4.54}}, "top": {"distances_Å": {"M–X": 2.76, "M–Y": 1.83, "Y–H": 0.98, "X–H": 2.78}, "Bader_charges": {"M": 2.95, "X": -1.92, "Y": -1.32, "H": 0.67}, "other_bonds_changed": {"made": {"B–N(X)": 1}}, "gap_at_Γ_eV": {"r²SCAN+rVV10": 2.65, "PBE0-D3(BJ)": 4.08}}, "products": {"distances_Å": {"M–X": 3.08, "M–Y": 1.65, "Y–H": 2.01, "X–H": 1.02}, "Bader_charges": {"M": 3.03, "X": -1.66, "Y": -1.41, "H": 0.47}, "Y's_neighbours_Å": "C 1.43, Si 1.65", "other_bonds_changed": {"made": {"B–N(X)": 1}}, "gap_at_Γ_eV": {"r²SCAN+rVV10": 2.68, "PBE0-D3(BJ)": 4.11}}, "atoms_about_M_at_the_top_Å": "Si(M) 0.00 0.00 0.00; N -0.80 0.15 -1.55; N 0.26 -1.51 0.86; C 1.62 0.73 -0.35; O(Y) -1.51 0.40 0.94; H(H) -2.15 0.98 0.48; B 0.16 1.11 -2.25; Si 0.09 -2.62 -0.50; B 1.06 2.39 -0.57; N(X) 0.04 2.70 0.55; B 2.58 0.54 0.86; B 2.18 0.16 -1.80; Si -1.91 -1.08 -2.01; C -1.74 0.34 2.39; H -0.82 0.65 2.89; H -0.83 3.02 0.14; N 0.20 2.52 -2.00; H -2.01 -0.69 2.64; B 0.33 3.26 1.85; H -2.55 1.04 2.62; N -3.45 -0.47 -1.63; N 2.31 3.29 -0.42; B -4.22 -0.56 -0.41; N 1.71 3.35 2.35; H -1.70 3.59 2.23; N -0.79 3.74 2.66; N -4.60 0.77 0.05; B -4.39 2.06 -0.63", "rates": {"25 °C": {"log10_prefactor_per_s": 13.2, "log10_rate_once_there_per_s": 4.0, "log10_rate_at_1_bar_per_s": 3.9, "its_range_over_the_methods": [-2.2, 4.1], "free_energy_of_reaction_eV": -1.03}, "400 °C": {"log10_prefactor_per_s": 13.2, "log10_rate_once_there_per_s": 9.1, "log10_rate_at_1_bar_per_s": 4.6, "its_range_over_the_methods": [1.2, 4.9], "free_energy_of_reaction_eV": -0.34}, "900 °C": {"log10_prefactor_per_s": 13.3, "log10_rate_once_there_per_s": 10.9, "log10_rate_at_1_bar_per_s": 4.5, "its_range_over_the_methods": [2.5, 4.7], "free_energy_of_reaction_eV": 0.54}}}}, {"cell": 2, "atoms_M_and_X": [6, 66], "chosen_for": "being typical", "outcome": "The path has one saddle.", "over_the_free_gas_and_the_bare_film_eV": {"before the top": {"r²SCAN+rVV10": 1.31, "r²SCAN": 1.77, "rev-vdW-DF2": 1.41, "PBE0-D3(BJ)": 1.2}, "top": {"r²SCAN+rVV10": 2.19, "r²SCAN": 2.64, "rev-vdW-DF2": 2.27, "PBE0-D3(BJ)": 2.12}, "products": {"r²SCAN+rVV10": 0.44, "r²SCAN": 0.88, "rev-vdW-DF2": 0.71, "PBE0-D3(BJ)": 0.39}}, "barrier_eV": {"r²SCAN+rVV10": 0.88, "r²SCAN": 0.87, "rev-vdW-DF2": 0.86, "PBE0-D3(BJ)": 0.93}, "r²SCAN+rVV10": {"zero-point_energies_to_add_eV": {"before the top": 0.15, "top": 0.03, "products": 0.14}, "top's_imaginary_wavenumber_with_the_rest_of_the_film_held_per_cm": 1116, "bare_film": {"M's_neighbours_Å": "N 1.72, N 1.75, N 1.76, N 1.78", "X's_neighbours_Å": "Si 1.75, Si 1.76, Si 1.78", "angles_at_X_from_M_degrees": [111, 122], "distances_Å": {"M–X": 1.78}, "Bader_charges": {"M": 3.08, "X": -2.32}, "gap_at_Γ_eV": {"r²SCAN+rVV10": 2.74, "PBE0-D3(BJ)": 4.3}}, "before the top": {"distances_Å": {"M–X": 1.82, "M–Y": 1.97, "Y–H": 1.01, "X–H": 2.68}, "Bader_charges": {"M": 3.09, "X": -2.31, "Y": -1.34, "H": 0.66}, "Y's_neighbours_Å": "H 1.01, C 1.41, Si 1.97", "gap_at_Γ_eV": {"r²SCAN+rVV10": 2.79, "PBE0-D3(BJ)": 4.36}}, "top": {"distances_Å": {"M–X": 2.0, "M–Y": 1.95, "Y–H": 1.17, "X–H": 1.36}, "Bader_charges": {"M": 3.07, "X": -2.2, "Y": -1.36, "H": 0.58}, "other_bonds_changed": {"made": {"Si–O(Y)": 1}}, "gap_at_Γ_eV": {"r²SCAN+rVV10": 2.77, "PBE0-D3(BJ)": 4.34}}, "products": {"distances_Å": {"M–X": 3.15, "M–Y": 1.69, "Y–H": 2.39, "X–H": 1.01}, "Bader_charges": {"M": 3.1, "X": -2.0, "Y": -1.42, "H": 0.46}, "Y's_neighbours_Å": "C 1.41, Si 1.69", "gap_at_Γ_eV": {"r²SCAN+rVV10": 2.74, "PBE0-D3(BJ)": 4.3}}, "atoms_about_M_at_the_top_Å": "Si(M) 0.00 0.00 0.00; N 1.02 -0.37 -1.36; N 0.23 -0.88 1.48; N -1.56 -0.76 -0.37; O(Y) 1.59 1.08 0.34; N(X) -0.54 1.93 -0.13; H(H) 0.82 1.88 -0.03; H 1.15 -0.89 1.89; B -1.82 -0.25 -1.71; B 0.37 -1.19 -2.37; Si -0.93 -0.22 2.56; B -2.22 -1.69 0.58; Si 2.67 0.28 -1.31; C 2.24 1.17 1.59; N -0.88 1.48 2.55; Si -0.58 2.71 1.46; H 2.50 0.17 1.88; H 1.58 1.56 2.36; Si -2.00 2.42 -0.99; N -2.51 1.07 -1.94; H 2.13 2.61 -1.55; N 2.94 2.00 -1.54; H 3.13 1.76 1.47; N 4.00 -0.19 -0.15; N 0.93 3.54 1.64; N -3.17 2.72 0.25; H 1.27 4.07 0.85", "rates": {"25 °C": {"log10_prefactor_per_s": 14.7, "log10_rate_once_there_per_s": -0.2, "log10_rate_at_1_bar_per_s": -34.5, "its_range_over_the_methods": [-42.2, -33.4], "free_energy_of_reaction_eV": 1.16}, "400 °C": {"log10_prefactor_per_s": 13.8, "log10_rate_once_there_per_s": 7.2, "log10_rate_at_1_bar_per_s": -13.8, "its_range_over_the_methods": [-17.2, -13.3], "free_energy_of_reaction_eV": 1.91}, "900 °C": {"log10_prefactor_per_s": 13.5, "log10_rate_once_there_per_s": 9.8, "log10_rate_at_1_bar_per_s": -6.5, "its_range_over_the_methods": [-8.5, -6.3], "free_energy_of_reaction_eV": 2.88}}}}, {"cell": 2, "atoms_M_and_X": [12, 76], "chosen_for": "a low top and low products", "outcome": "The path has one saddle.", "over_the_free_gas_and_the_bare_film_eV": {"before the top": {"r²SCAN+rVV10": -1.08, "r²SCAN": -0.65, "rev-vdW-DF2": -0.94, "PBE0-D3(BJ)": -1.05}, "top": {"r²SCAN+rVV10": -0.65, "r²SCAN": -0.23, "rev-vdW-DF2": -0.49, "PBE0-D3(BJ)": -0.62}, "products": {"r²SCAN+rVV10": -2.26, "r²SCAN": -1.87, "rev-vdW-DF2": -1.91, "PBE0-D3(BJ)": -2.27}}, "barrier_eV": {"r²SCAN+rVV10": 0.43, "r²SCAN": 0.42, "rev-vdW-DF2": 0.45, "PBE0-D3(BJ)": 0.43}, "r²SCAN+rVV10": {"zero-point_energies_to_add_eV": {"before the top": 0.08, "top": 0.04, "products": 0.1}, "top's_imaginary_wavenumber_with_the_rest_of_the_film_held_per_cm": 118, "bare_film": {"M's_neighbours_Å": "N 1.73, N 1.76, N 1.79, N 1.84", "X's_neighbours_Å": "Si 1.74, Si 1.84, Si 1.84", "angles_at_X_from_M_degrees": [108, 129], "distances_Å": {"M–X": 1.84}, "Bader_charges": {"M": 3.05, "X": -2.28}, "gap_at_Γ_eV": {"r²SCAN+rVV10": 2.74, "PBE0-D3(BJ)": 4.3}}, "before the top": {"distances_Å": {"M–X": 1.88, "M–Y": 1.98, "Y–H": 0.97, "X–H": 2.57}, "Bader_charges": {"M": 3.09, "X": -2.27, "Y": -1.27, "H": 0.64}, "Y's_neighbours_Å": "H 0.97, C 1.46, Si 1.98", "gap_at_Γ_eV": {"r²SCAN+rVV10": 2.82, "PBE0-D3(BJ)": 4.39}}, "top": {"distances_Å": {"M–X": 2.47, "M–Y": 1.83, "Y–H": 1.0, "X–H": 1.71}, "Bader_charges": {"M": 3.04, "X": -2.18, "Y": -1.35, "H": 0.67}, "gap_at_Γ_eV": {"r²SCAN+rVV10": 2.78, "PBE0-D3(BJ)": 4.35}}, "products": {"distances_Å": {"M–X": 3.25, "M–Y": 1.65, "Y–H": 1.8, "X–H": 1.02}, "Bader_charges": {"M": 3.13, "X": -2.01, "Y": -1.41, "H": 0.48}, "Y's_neighbours_Å": "C 1.44, Si 1.65", "gap_at_Γ_eV": {"r²SCAN+rVV10": 2.82, "PBE0-D3(BJ)": 4.38}}, "atoms_about_M_at_the_top_Å": "Si(M) 0.00 0.00 0.00; N 0.38 -1.53 0.72; N -0.50 -0.61 -1.56; N -1.05 0.69 1.26; O(Y) 0.51 1.56 -0.81; H(H) 1.47 1.60 -0.54; H -0.43 0.02 -2.36; N(X) 2.27 0.69 0.67; B 0.28 -1.32 2.16; B -1.71 -0.14 2.35; B 1.54 -2.43 0.51; C -0.19 2.79 -1.19; H -1.24 2.53 -1.31; Si 2.92 -0.62 1.61; H 3.36 -0.14 -0.87; N 0.89 2.71 2.01; N 2.87 -1.99 0.56; C 1.61 -1.09 2.97; H -0.05 3.53 -0.40; Si 2.43 2.07 1.64; H 0.24 3.11 -2.13; N 3.01 1.50 3.15; H 3.77 3.09 0.03; N 3.40 3.37 0.94", "rates": {"25 °C": {"log10_prefactor_per_s": 13.2, "log10_rate_once_there_per_s": 5.9, "log10_rate_at_1_bar_per_s": 5.9, "its_range_over_the_methods": [5.5, 6.0], "free_energy_of_reaction_eV": -1.64}, "400 °C": {"log10_prefactor_per_s": 12.8, "log10_rate_once_there_per_s": 9.5, "log10_rate_at_1_bar_per_s": 8.5, "its_range_over_the_methods": [5.4, 8.5], "free_energy_of_reaction_eV": -0.99}, "900 °C": {"log10_prefactor_per_s": 12.6, "log10_rate_once_there_per_s": 10.8, "log10_rate_at_1_bar_per_s": 6.9, "its_range_over_the_methods": [5.1, 6.9], "free_energy_of_reaction_eV": -0.16}}}}, {"cell": 3, "atoms_M_and_X": [26, 81], "chosen_for": "being typical", "outcome": "The path has one saddle. M and X stay bonded in the products.", "over_the_free_gas_and_the_bare_film_eV": {"before the top": {"r²SCAN+rVV10": -0.96, "r²SCAN": -0.54, "rev-vdW-DF2": -0.94, "PBE0-D3(BJ)": -0.91}, "top": {"r²SCAN+rVV10": 2.99, "r²SCAN": 3.46, "rev-vdW-DF2": 2.93, "PBE0-D3(BJ)": 2.96}, "products": {"r²SCAN+rVV10": 2.71, "r²SCAN": 3.17, "rev-vdW-DF2": 2.72, "PBE0-D3(BJ)": 2.61}}, "barrier_eV": {"r²SCAN+rVV10": 3.95, "r²SCAN": 4.0, "rev-vdW-DF2": 3.87, "PBE0-D3(BJ)": 3.87}, "r²SCAN+rVV10": {"zero-point_energies_to_add_eV": {"before the top": 0.04, "top": -0.01, "products": 0.1}, "top's_imaginary_wavenumber_with_the_rest_of_the_film_held_per_cm": 498, "bare_film": {"M's_neighbours_Å": "N 1.67, N 1.71, N 1.73, N 1.75", "X's_neighbours_Å": "Si 1.74, Si 1.75, Si 1.76", "angles_at_X_from_M_degrees": [99, 125], "distances_Å": {"M–X": 1.75}, "Bader_charges": {"M": 3.11, "X": -2.32}, "gap_at_Γ_eV": {"r²SCAN+rVV10": 2.25, "PBE0-D3(BJ)": 3.82}}, "before the top": {"distances_Å": {"M–X": 1.75, "M–Y": 3.98, "Y–H": 0.98, "X–H": 4.06}, "Bader_charges": {"M": 3.11, "X": -2.32, "Y": -1.19, "H": 0.62}, "Y's_neighbours_Å": "H 0.98, C 1.43", "gap_at_Γ_eV": {"r²SCAN+rVV10": 2.27, "PBE0-D3(BJ)": 3.84}}, "top": {"distances_Å": {"M–X": 1.82, "M–Y": 2.66, "Y–H": 1.42, "X–H": 1.15}, "Bader_charges": {"M": 3.09, "X": -2.09, "Y": -1.32, "H": 0.43}, "other_bonds_changed": {"made": {"Si–O(Y)": 1}}, "gap_at_Γ_eV": {"r²SCAN+rVV10": 2.18, "PBE0-D3(BJ)": 3.77}}, "products": {"distances_Å": {"M–X": 1.8, "M–Y": 2.26, "Y–H": 2.16, "X–H": 1.04}, "Bader_charges": {"M": 3.1, "X": -1.95, "Y": -1.39, "H": 0.35}, "Y's_neighbours_Å": "C 1.41, Si 1.75", "other_bonds_changed": {"made": {"Si–O(Y)": 1}}, "gap_at_Γ_eV": {"r²SCAN+rVV10": 2.19, "PBE0-D3(BJ)": 3.78}}, "atoms_about_M_at_the_top_Å": "Si(M) 0.00 0.00 0.00; N -0.19 -0.01 1.67; N -0.43 1.59 -0.47; N -0.57 -1.09 -1.21; N(X) 1.69 -0.67 -0.08; H(H) 0.99 -1.58 -0.11; H -0.91 2.17 0.22; B -1.58 0.01 2.04; B 0.54 2.25 -1.30; O(Y) 0.48 -2.46 0.88; Si 2.14 0.04 -1.67; B 0.58 -1.97 -1.78; H -2.01 -1.70 0.87; N 1.14 1.32 -2.25; H 0.07 2.38 1.77; Si 0.81 -0.40 3.03; Si 2.31 -2.10 1.03; N 1.55 -1.23 -2.65; H -1.18 -3.38 0.11; C -0.39 -3.57 0.85; N 1.99 -1.64 2.70; N 0.85 -3.42 -1.79; C 3.86 0.63 -1.54; H -0.84 -3.71 1.84; N 2.50 -3.65 0.15; H 0.11 -4.50 0.56; N 4.06 -2.00 0.91; B 2.07 -3.98 -1.16", "rates": {"25 °C": {"log10_prefactor_per_s": 12.0, "log10_rate_once_there_per_s": -54.7, "log10_rate_at_1_bar_per_s": -54.7, "its_range_over_the_methods": [-55.8, -53.3], "free_energy_of_reaction_eV": 3.38}, "400 °C": {"log10_prefactor_per_s": 11.3, "log10_rate_once_there_per_s": -18.3, "log10_rate_at_1_bar_per_s": -19.3, "its_range_over_the_methods": [-22.7, -18.8], "free_energy_of_reaction_eV": 4.13}, "900 °C": {"log10_prefactor_per_s": 11.1, "log10_rate_once_there_per_s": -5.9, "log10_rate_at_1_bar_per_s": -9.5, "its_range_over_the_methods": [-11.5, -9.2], "free_energy_of_reaction_eV": 5.08}}}}], "run_times": ["r²SCAN+rVV10 relaxation of the film alone, in VASP, 3 runs (124 atoms): 231 to 258 s each on 16 vCPUs (AMD EPYC, Intel Xeon).", "a search for the reaction's paths with the learned potential PET-MAD and D3(BJ), 3 runs (130 atoms): 4,330 to 16,573 s each on 8 vCPUs (AMD EPYC, Intel Xeon).", "r²SCAN+rVV10 search for the saddle and its two sides, in VASP, with the learned potential PET-MAD choosing the steps, 5 runs (130 atoms): 1,485 to 1,904 s each on 16 vCPUs (AMD EPYC, Intel Xeon).", "r²SCAN+rVV10 relaxation of the products, in VASP, with the learned potential PET-MAD choosing the steps, 5 runs (130 atoms): 223 to 425 s each on 16 vCPUs (AMD EPYC, Intel Xeon).", "r²SCAN+rVV10 relaxation of the film once the gas is taken out, in VASP, with the learned potential PET-MAD choosing the steps, 5 runs (124 atoms): 237 to 455 s each on 16 vCPUs (AMD EPYC, Intel Xeon).", "a search for the molecule's other poses with the learned potential PET-MAD and D3(BJ), 5 runs (130 atoms): 116 to 200 s each on 4 vCPUs (AMD EPYC, Intel Xeon).", "single points in r²SCAN+rVV10, then rev-vdW-DF2, then r²SCAN, then PBE0-D3(BJ), in VASP, 19 runs (6 to 130 atoms): 226 to 2,029 s each on 16 vCPUs (AMD EPYC, Intel Xeon).", "r²SCAN+rVV10 vibrations of the reacting atoms, by finite differences, in VASP, 20 runs (124 to 130 atoms): 536 to 2,950 s each on 16 vCPUs (AMD EPYC, Intel Xeon).", "r²SCAN+rVV10 single points with no spin, opposed spins and as a triplet, in VASP, 10 runs (130 atoms): 322 to 976 s each on 16 vCPUs (AMD EPYC, Intel Xeon).", "r²SCAN+rVV10 relaxation and vibrations of the free gas, in VASP (6 atoms): 964 s on 16 vCPUs (AMD EPYC)."]}